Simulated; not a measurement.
{"material": "amorphous SiO₂/largely crystalline HfO₂ with an oxide layer of 50% Al and 50% Ga", "family": "dipole layers between amorphous silica and largely crystalline hafnia", "design": {"dopant": "Ga", "codopant": "Al", "share": 50}, "added_cations_1e14_per_cm2": {"Al": 3.63, "Ga": 3.63}, "method": "Learned potentials made this structure. NEP89 quenched the two films, and PET-MAD relaxed them, and then, with every mass set to 25 u, melted the middle of the stack at 5000 K, held it at 3200 K for 4.5 ps, cooled it to 1400 K in 9 ps and then to 100 K, and relaxed it. r²SCAN at 500 eV (PAW, Γ point, dipole correction) then relaxed it for up to 12 steps, towards 0.12 eV/Å. Atoms tagged 0 stayed where the potentials put them, and those tagged 2 moved as one body. The undoped stacks' and crystalline oxides' values were calculated beforehand in the DFT code, with the same PAW files. A threshold shift is the vacuum step of a blank, which is the same stack with a layer of HfO₂, less this stack's.", "check_against_measurements": "This method missed its check: for six elements, differences between mean shifts were 0.32 V off, where 0.25 was allowed and predicting no change gives 0.44. That supports a large change's direction, and not its size. The other quantities are unchecked. Measured with Al alone, in other stacks: +40 mV for each 10¹⁴/cm² (Suarez-Segovia et al., IEEE Electron Device Letters), and +0.12 V for 0.56 nm of its oxide (Zheng et al., IEEE Transactions on Electron Devices, 2022). No measured shift was compared for Ga.", "limits": "There is no silicon channel, gate metal or fixed charge, and the layer was put at the interface by hand. The potentials have no explicit long-range electrostatics. PET-MAD's energies favour large dipoles more than r²SCAN's do, so it probably exaggerates differences between layers. The slab's free faces can set its gap. The melt's height is fixed by an assumed volume for each oxide, which the added thickness mostly repeats.", "note": "This is one small glass. Its step scatters from glass to glass by 0.6 to 1.2 V, depending on the layer, so only the mean of many is a prediction. A state's shares are as the DFT code divides it among the atoms, and another division would give other shares.", "zero_of_the_shifts": "The blank only adds HfO₂ to HfO₂, which should shift nothing, yet its vacuum step lies 0.26 ± 0.05 V from that of the stack with no layer, for an unknown cause. So the zero of these shifts is unsure by about that much, and those from the blank were mostly more negative than the measured ones.", "threshold_shift_of_all_cells_V": {"mean": 0.173, "standard_error": 0.076, "cells": 128, "mean_from_the_stack_with_no_layer": 0.437}, "r2SCAN": {"vacuum_step_hafnia_less_silica_eV": 0.158, "slab_gap_eV": 3.4, "highest_filled_state_shares": {"O": 0.96, "Si": 0.0, "Hf": 0.04, "Al": 0.0, "Ga": 0.0}, "lowest_empty_state_shares": {"O": 0.6, "Si": 0.05, "Hf": 0.09, "Al": 0.07, "Ga": 0.19}, "threshold_shift_V": -1.387, "largest_force_left_eV_per_angstrom": 0.104, "dopants": {"Al": {"effective_coordination_number": 4.41, "oxygen_bond_angstrom": 1.842, "share_of_its_oxygens_on_Si": 0.18, "share_of_its_oxygens_on_Hf": 0.65}, "Ga": {"effective_coordination_number": 4.43, "oxygen_bond_angstrom": 1.887, "share_of_its_oxygens_on_Si": 0.14, "share_of_its_oxygens_on_Hf": 0.71}}, "Si_O_Si_bridges": 46, "oxygens_on_one_Si": 4, "O_O_bonds": 0}, "structure_from_the_learned_potentials": {"cell_angstrom": [10.5, 10.5, 29.0], "elements": "O Si O O Si Si O O O O O Si O Si O Si O O Si O O O O Si Si O Si O Si O Si O O O Si Si O O Si O O O Si O Si O Si Si Si O O O Si Si O O O Si O O O O O O O Si O O O O O O O O O Hf Hf O O O O O O O O Hf O O O O O O O Hf O O O O O O Hf Hf O O O O Hf O Hf Hf O O O Hf Hf O O O O Hf O O O Hf O Hf O O O Hf Hf Hf O Hf O Hf O Hf Hf Hf Hf O O Hf O O Al Ga O Ga Ga O O O O O O Al O Ga O O Al Al", "tags": "10000011001001100010110110111100101010111001000100110000111000100000101021221112222212211222121221111221111112211112122111212222222222111122111111111111111111111111", "positions_angstrom": [[8.57, 9.576, 9.93], [5.124, 1.172, 6.489], [5.323, 3.706, 8.827], [8.865, 1.651, 6.192], [7.66, 2.62, 6.71], [10.136, 1.412, 7.162], [5.953, 8.797, 12.659], [3.886, 0.379, 10.585], [8.237, 4.099, 6.458], [4.528, 6.225, 8.833], [0.206, 8.173, 12.588], [8.641, 9.618, 8.318], [7.549, 8.554, 5.467], [4.583, 1.506, 11.441], [3.506, 2.608, 11.889], [0.167, 6.698, 8.853], [8.772, 8.165, 7.616], [3.753, 8.69, 9.294], [2.875, 9.979, 9.714], [9.89, 0.076, 8.04], [9.848, 4.021, 10.701], [6.855, 0.264, 14.448], [0.75, 8.021, 8.056], [9.65, 7.231, 11.804], [0.912, 9.621, 12.261], [2.434, 0.303, 8.352], [6.47, 7.487, 11.758], [8.097, 7.644, 11.856], [2.36, 3.443, 11.103], [3.186, 4.393, 10.131], [5.025, 7.752, 8.877], [9.002, 6.321, 5.648], [5.895, 1.967, 10.595], [10.246, 2.674, 8.19], [8.869, 0.24, 11.029], [6.013, 2.256, 9.024], [10.12, 0.057, 11.999], [3.163, 4.462, 7.429], [10.27, 2.697, 9.832], [1.507, 4.351, 12.132], [5.958, 6.104, 12.45], [3.552, 1.296, 6.108], [1.809, 5.321, 7.127], [5.2, 0.948, 12.85], [9.44, 5.14, 6.676], [1.423, 5.681, 8.68], [2.34, 0.419, 6.743], [10.384, 4.413, 12.205], [8.935, 7.883, 6.008], [7.305, 10.165, 7.594], [1.729, 9.576, 10.823], [9.994, 3.48, 13.472], [4.047, 4.688, 8.821], [1.264, 8.144, 6.507], [5.156, 1.198, 8.126], [0.493, 4.634, 6.407], [6.046, 7.761, 10.189], [6.431, 10.307, 12.963], [9.161, 1.627, 10.295], [9.471, 5.82, 8.154], [0.996, 1.225, 6.337], [10.416, 8.448, 5.604], [9.724, 5.826, 12.584], [2.024, 6.709, 6.261], [6.22, 2.295, 5.998], [6.49, 9.203, 6.546], [7.465, 2.416, 8.315], [5.609, 8.139, 7.401], [10.22, 7.099, 10.312], [2.268, 9.375, 6.22], [1.322, 2.439, 10.323], [5.518, 10.246, 5.811], [4.56, 5.047, 23.483], [3.344, 7.629, 18.317], [7.044, 10.296, 21.716], [8.519, 3.296, 23.102], [10.367, 6.87, 15.764], [7.584, 0.177, 16.966], [1.018, 5.58, 14.887], [1.794, 3.293, 21.717], [4.562, 8.545, 23.48], [7.041, 3.297, 21.72], [9.766, 3.305, 21.515], [4.562, 1.546, 23.48], [10.475, 8.934, 15.743], [5.929, 5.047, 22.01], [4.519, 10.298, 21.523], [10.264, 0.308, 17.324], [2.112, 4.119, 16.966], [1.794, 6.793, 21.719], [2.12, 1.541, 23.53], [9.814, 1.548, 23.469], [0.835, 1.522, 19.827], [0.68, 5.044, 22.002], [7.171, 2.778, 15.777], [7.374, 8.548, 23.531], [2.119, 5.041, 23.532], [9.635, 2.129, 15.491], [0.638, 5.039, 19.696], [3.308, 2.208, 18.292], [1.67, 3.235, 18.977], [0.684, 8.542, 21.999], [4.515, 6.798, 21.524], [6.294, 6.299, 17.498], [8.509, 6.378, 19.243], [10.433, 3.175, 17.75], [6.812, 10.405, 19.145], [5.125, 3.778, 17.399], [6.658, 6.72, 19.396], [0.684, 1.542, 21.999], [7.374, 1.545, 23.53], [4.82, 1.312, 15.654], [6.208, 8.603, 19.892], [8.684, 2.021, 17.346], [4.752, 3.364, 19.386], [2.12, 8.544, 23.53], [1.622, 10.134, 13.604], [7.043, 6.796, 21.72], [1.796, 10.294, 21.714], [1.276, 0.04, 15.571], [5.897, 4.972, 19.913], [5.225, 10.066, 17.893], [9.812, 5.049, 23.476], [9.575, 5.09, 18.332], [9.814, 8.545, 23.471], [8.52, 6.794, 23.103], [4.514, 3.302, 21.525], [9.767, 6.797, 21.514], [7.372, 5.046, 23.533], [3.265, 3.292, 23.109], [8.52, 10.295, 23.1], [5.931, 1.546, 22.008], [9.77, 10.297, 21.514], [3.266, 10.292, 23.106], [0.853, 8.574, 19.795], [3.628, 2.866, 16.336], [8.674, 9.15, 18.648], [1.812, 6.89, 19.243], [3.266, 6.792, 23.109], [5.932, 8.547, 22.008], [10.184, 10.357, 19.384], [5.864, 1.602, 19.815], [8.54, 1.159, 19.204], [0.597, 3.748, 15.672], [5.293, 8.541, 15.915], [7.567, 0.298, 11.956], [5.83, 2.2, 14.465], [6.677, 4.49, 16.739], [1.871, 2.057, 15.455], [8.448, 2.939, 14.317], [5.914, 10.372, 16.108], [2.721, 9.741, 16.486], [6.657, 5.573, 15.111], [8.326, 7.887, 16.041], [9.417, 5.114, 16.25], [0.492, 6.678, 17.661], [6.92, 3.261, 13.311], [9.001, 9.393, 16.869], [7.929, 3.829, 18.014], [6.62, 7.255, 15.959], [3.107, 4.55, 19.526], [4.738, 3.678, 14.534], [5.94, 4.807, 13.684], [4.01, 8.883, 17.297]]}, "structure_after_r2SCAN": {"cell_angstrom": [10.5, 10.5, 29.0], "elements": "O Si O O Si Si O O O O O Si O Si O Si O O Si O O O O Si Si O Si O Si O Si O O O Si Si O O Si O O O Si O Si O Si Si Si O O O Si Si O O O Si O O O O O O O Si O O O O O O O O O Hf Hf O O O O O O O O Hf O O O O O O O Hf O O O O O O Hf Hf O O O O Hf O Hf Hf O O O Hf Hf O O O O Hf O O O Hf O Hf O O O Hf Hf Hf O Hf O Hf O Hf Hf Hf Hf O O Hf O O Al Ga O Ga Ga O O O O O O Al O Ga O O Al Al", "tags": "10000011001001100010110110111100101010111001000100110000111000100000101021221112222212211222121221111221111112211112122111212222222222111122111111111111111111111111", "positions_angstrom": [[8.638, 9.526, 9.916], [5.124, 1.172, 6.489], [5.323, 3.706, 8.827], [8.865, 1.651, 6.192], [7.66, 2.62, 6.71], [10.136, 1.412, 7.162], [5.953, 8.719, 12.6], [3.852, 0.365, 10.585], [8.237, 4.099, 6.458], [4.528, 6.225, 8.833], [0.239, 8.128, 12.568], [8.641, 9.618, 8.318], [7.549, 8.554, 5.467], [4.575, 1.47, 11.445], [3.504, 2.577, 11.897], [0.167, 6.698, 8.853], [8.772, 8.165, 7.616], [3.753, 8.69, 9.294], [2.858, 9.966, 9.706], [9.89, 0.076, 8.04], [9.875, 4.029, 10.652], [7.012, 0.196, 14.3], [0.75, 8.021, 8.056], [9.664, 7.2, 11.806], [0.927, 9.58, 12.222], [2.434, 0.303, 8.352], [6.5, 7.426, 11.706], [8.121, 7.629, 11.841], [2.384, 3.422, 11.093], [3.199, 4.363, 10.113], [5.025, 7.752, 8.877], [9.002, 6.321, 5.648], [5.867, 1.957, 10.585], [10.246, 2.674, 8.19], [8.895, 0.202, 11.012], [6.013, 2.256, 9.024], [10.104, 0.004, 12.033], [3.163, 4.462, 7.429], [10.293, 2.682, 9.83], [1.556, 4.415, 12.046], [6.041, 6.001, 12.331], [3.552, 1.296, 6.108], [1.809, 5.321, 7.127], [5.219, 0.859, 12.81], [9.44, 5.14, 6.676], [1.423, 5.681, 8.68], [2.34, 0.419, 6.743], [10.441, 4.412, 12.151], [8.935, 7.883, 6.008], [7.305, 10.165, 7.594], [1.672, 9.546, 10.747], [10.133, 3.389, 13.347], [4.047, 4.688, 8.821], [1.264, 8.144, 6.507], [5.156, 1.198, 8.126], [0.493, 4.634, 6.407], [6.083, 7.752, 10.143], [6.452, 10.226, 12.869], [9.203, 1.596, 10.293], [9.471, 5.82, 8.154], [0.996, 1.225, 6.337], [10.416, 8.448, 5.604], [9.741, 5.792, 12.582], [2.024, 6.709, 6.261], [6.22, 2.295, 5.998], [6.49, 9.203, 6.546], [7.465, 2.416, 8.315], [5.609, 8.139, 7.401], [10.224, 7.068, 10.312], [2.268, 9.375, 6.22], [1.341, 2.417, 10.319], [5.518, 10.246, 5.811], [4.94, 4.862, 23.277], [3.634, 7.428, 18.086], [7.425, 10.111, 21.51], [8.9, 3.112, 22.897], [10.606, 6.718, 15.595], [7.866, 0.03, 16.79], [1.243, 5.418, 14.712], [2.175, 3.108, 21.511], [4.942, 8.36, 23.274], [7.422, 3.113, 21.514], [10.147, 3.12, 21.309], [4.943, 1.361, 23.274], [10.754, 8.779, 15.599], [6.31, 4.862, 21.804], [4.9, 10.114, 21.317], [10.563, 0.18, 17.134], [2.354, 4.003, 16.814], [2.175, 6.608, 21.513], [2.5, 1.356, 23.324], [10.195, 1.364, 23.263], [1.173, 1.325, 19.618], [1.061, 4.859, 21.796], [7.398, 2.648, 15.652], [7.754, 8.363, 23.325], [2.5, 4.856, 23.326], [9.869, 1.987, 15.342], [0.95, 4.872, 19.511], [3.595, 2.072, 18.126], [1.961, 3.077, 18.828], [1.064, 8.358, 21.794], [4.896, 6.614, 21.319], [6.621, 6.172, 17.316], [8.825, 6.241, 19.068], [10.711, 3.018, 17.598], [7.117, 10.229, 18.982], [5.394, 3.684, 17.217], [6.971, 6.548, 19.223], [1.065, 1.358, 21.793], [7.755, 1.361, 23.324], [5.059, 1.202, 15.578], [6.544, 8.426, 19.697], [8.965, 1.87, 17.232], [5.068, 3.21, 19.207], [2.5, 8.36, 23.325], [1.756, 10.08, 13.484], [7.424, 6.611, 21.515], [2.177, 10.109, 21.508], [1.524, -0.074, 15.485], [6.25, 4.781, 19.711], [5.502, 9.888, 17.75], [10.193, 4.864, 23.27], [9.866, 4.942, 18.174], [10.195, 8.36, 23.265], [8.901, 6.61, 22.898], [4.895, 3.117, 21.319], [10.148, 6.613, 21.309], [7.753, 4.861, 23.327], [3.646, 3.108, 22.903], [8.901, 10.11, 22.895], [6.312, 1.361, 21.803], [10.151, 10.112, 21.309], [3.647, 10.108, 22.9], [1.207, 8.393, 19.588], [3.876, 2.771, 16.201], [9.008, 8.979, 18.439], [2.126, 6.69, 19.041], [3.647, 6.608, 22.903], [6.313, 8.362, 21.802], [10.523, 10.155, 19.203], [6.203, 1.443, 19.593], [8.866, 0.967, 19.047], [0.837, 3.598, 15.526], [5.548, 8.412, 15.732], [7.516, 0.238, 11.802], [6.052, 2.092, 14.38], [6.973, 4.376, 16.591], [2.115, 1.936, 15.313], [8.64, 2.803, 14.217], [6.158, 10.248, 15.988], [2.999, 9.62, 16.338], [6.9, 5.437, 14.929], [8.575, 7.772, 15.812], [9.642, 4.979, 16.089], [0.77, 6.501, 17.474], [7.113, 3.127, 13.19], [9.276, 9.245, 16.676], [8.212, 3.684, 17.866], [6.872, 7.122, 15.762], [3.421, 4.4, 19.354], [4.939, 3.559, 14.389], [6.127, 4.673, 13.543], [4.283, 8.723, 17.121]]}, "run_times": ["melt and quench of 2 cells with the learned potential PET-MAD, 64 runs (164 atoms): 2,013 to 5,082 s each on 4 vCPUs (AMD EPYC, Intel Xeon).", "r²SCAN relaxation, 128 runs (164 atoms): 107 to 628 s each on 16 vCPUs (AMD EPYC, Intel Xeon).", "HSE06 single point, 4 runs (164 atoms): 346 to 918 s each on 16 vCPUs (AMD EPYC, Intel Xeon)."]}